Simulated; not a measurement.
{"material": "amorphous Ti₀.₈Y₀.₂O₁.₉ on monolayer WSe₂", "family": "amorphous insulators on monolayer channels", "design": {"channel": "WSe2", "host": "Ti", "guest": "Y", "share": 0.2, "nitrogen": 0}, "what": "one periodic stack of amorphous Ti₀.₈Y₀.₂O₁.₉ and monolayer WSe₂, with two interfaces", "formula": "Ti32W12Y8H8O80Se24", "method": "A stack is periodic, with one perfect trigonal prismatic sheet of 12 formula units between the two faces of a film of the insulator. The film was melted and quenched alone by the learned potential PET-MAD, with every mass set to 25 u, and four hydrogens on each face, which extra anions balance (two H₂O in an oxide). Restraints kept it within 21 Å, the anions apart, and each hydrogen on an anion near its face. That potential, with D3's dispersion, laid the sheet on the film and set the stack's height. Then r²SCAN+rVV10 relaxed its atoms for up to about eight steps at Γ, and r²SCAN at one other k-point lined up the sheet and the film's middle by the potentials at their atoms. The insulator's edges are medians over 6 cells of the glass alone, which PET-MAD quenched and r²SCAN relaxed. They are from PBE0 with 1/ε∞ of exact exchange, in one snapshot of PET-MAD's zero-point and 300 K vibrations. The sheet is cut from the 2H crystal, as r²SCAN+rVV10 relaxes that. Its edges are the free sheet's in HSE06, each moved as spin–orbit coupling moves r²SCAN's. The code is our DFT code, but for the crystal, the spin–orbit shifts and the glass's ε∞, which are VASP's.", "check_against_measurements": {"summary": "This method failed its check, against 20 barriers for holes by photoemission on MoS₂ and WS₂ of one or more layers. A change of insulator was 1.31 eV off (root mean square), where 0.5 was allowed and predicting no change gives 1.28. The values were 1.0 eV off, and the worst, one each of TiO₂ and ZnO, 2.5 eV. Three changes of channel on silica were 0.95 eV off, against 0.57. Six conduction edges by internal photoemission were from 0.4 eV too low to 1.4 eV too high. These figures are from before hydrogen was tethered to the anions in the melt. The channel's gap, which the barrier for electrons subtracts, is unchecked, as are the density, the permittivity and the bonds.", "properties": {}}, "caveats": ["The barriers rest on the dipoles of the film's faces, which the potential and the assumed amount of hydrogen set, and the standard errors leave that out. The potential feels no long-range field, and nothing keeps a film unpolarised. So a stack's barriers are for the film's middle, between faces whose own can differ by 2 eV. An insulator that is grown on a sheet may meet it quite differently, and its screening of the sheet's gap isn't included.", "A stack has a gap if r²SCAN gives it over 0.3 eV at its one k-point. The others are averaged in, and the mean is unsound if they are the majority.", "By our own rule, a cell is partly crystallised if its cations' strongest Bragg peak is over half a perfect crystal's. Glassy ones have 0.15 to 0.4 of it, and some lie between.", "The hybrid's gaps of these glasses can miss those of real films by about 2 eV either way. Silica's is 9.9 eV against a measured 8.9 (Afanas'ev and Stesmans, 2000).", "The quick quench leaves defects in some films, such as molecules of water, or silicon with under four anions."], "this_stack": {"electron_barrier_ev": -0.026, "hole_barrier_ev": 3.194, "r2scan_gap_at_one_k_point_ev": 1.198}, "mean_of_all_stacks": {"electron_barrier_ev": 0.251, "hole_barrier_ev": 2.912, "percent_with_a_gap": 100.0}, "partly_crystallised": false, "strongest_bragg_peak_of_the_cations": 0.233, "closest_pair_across_without_hydrogen": {"atoms": "Se–O", "angstrom": 3.03}, "hydrogens_on_no_anion": 0, "oxygens_with_two_or_more_hydrogens": 0, "quench_ps": 14.1, "structure_from_learned_potential": {"lattice_angstrom": [[11.424, 0.0, 0.0], [-5.712, 9.894, 0.0], [0.0, 0.0, 24.817]], "sites_fractional": [["W", 0.1932, 0.7017, 0.0632], ["Se", 0.8603, 0.3711, 0.9985], ["Se", 0.8594, 0.368, 0.131], ["W", 0.3588, 0.0343, 0.0628], ["Se", 0.0252, 0.7004, 0.9966], ["Se", 0.0279, 0.7035, 0.1303], ["W", 0.1927, 0.2009, 0.0626], ["Se", 0.8594, 0.8676, 0.9955], ["Se", 0.8591, 0.868, 0.1297], ["W", 0.3592, 0.5347, 0.0628], ["Se", 0.0257, 0.2023, 0.996], ["Se", 0.026, 0.2006, 0.1299], ["W", 0.5252, 0.8681, 0.0625], ["Se", 0.1922, 0.5344, 0.9961], ["Se", 0.194, 0.5354, 0.1303], ["W", 0.5254, 0.3678, 0.0634], ["Se", 0.193, 0.0346, 0.9955], ["Se", 0.1926, 0.035, 0.1299], ["W", 0.6929, 0.7017, 0.0627], ["Se", 0.36, 0.3682, 0.9961], ["Se", 0.3582, 0.3678, 0.1297], ["W", 0.8593, 0.0342, 0.0628], ["Se", 0.5258, 0.7007, 0.9955], ["Se", 0.5262, 0.7027, 0.1288], ["W", 0.6925, 0.2014, 0.0637], ["Se", 0.3586, 0.8676, 0.9956], ["Se", 0.3597, 0.8684, 0.1299], ["W", 0.8598, 0.5362, 0.0647], ["Se", 0.5269, 0.2017, 0.9964], ["Se", 0.525, 0.2007, 0.1302], ["W", 0.0264, 0.8687, 0.0629], ["Se", 0.6937, 0.5342, 0.997], ["Se", 0.6912, 0.5352, 0.1306], ["W", 0.0268, 0.3689, 0.0638], ["Se", 0.6923, 0.0348, 0.9965], ["Se", 0.6923, 0.0338, 0.1299], ["O", 0.9343, 0.1895, 0.7283], ["O", 0.3126, 0.3822, 0.4159], ["O", 0.2993, 0.2699, 0.8675], ["Ti", 0.4859, 0.8779, 0.4969], ["O", 0.8658, 0.4007, 0.6872], ["O", 0.7905, 0.0933, 0.5655], ["O", 0.8283, 0.8457, 0.5923], ["O", 0.1122, 0.9963, 0.8517], ["Y", 0.1938, 0.2102, 0.4698], ["Ti", 0.3237, 0.5548, 0.7702], ["O", 0.2107, 0.9715, 0.7416], ["O", 0.6592, 0.1881, 0.6337], ["Y", 0.6505, 0.2873, 0.7144], ["O", 0.1569, 0.967, 0.6098], ["Y", 0.0082, 0.9041, 0.5367], ["O", 0.7591, 0.531, 0.458], ["O", 0.4814, 0.6168, 0.355], ["Ti", 0.4697, 0.3514, 0.8377], ["O", 0.404, 0.4597, 0.7894], ["O", 0.7863, 0.2346, 0.8981], ["Ti", 0.7892, 0.9974, 0.7282], ["O", 0.4055, 0.2653, 0.4833], ["Ti", 0.1569, 0.891, 0.812], ["O", 0.3144, 0.2931, 0.6764], ["O", 0.7976, 0.543, 0.7899], ["O", 0.2138, 0.4498, 0.5189], ["Ti", 0.9107, 0.9758, 0.43], ["O", 0.0333, 0.5716, 0.6108], ["Ti", 0.4708, 0.85, 0.8044], ["O", 0.7516, 0.2263, 0.7856], ["O", 0.6421, 0.0367, 0.478], ["O", 0.3402, 0.9029, 0.7934], ["O", 0.0636, 0.0658, 0.3979], ["O", 0.9382, 0.5293, 0.3677], ["O", 0.2119, 0.2423, 0.5671], ["O", 0.6121, 0.2418, 0.5143], ["Ti", 0.3991, 0.5532, 0.42], ["O", 0.5406, 0.2366, 0.857], ["Ti", 0.2798, 0.4456, 0.5863], ["O", 0.3684, 0.7476, 0.7323], ["O", 0.1429, 0.4104, 0.766], ["Ti", 0.1376, 0.1643, 0.8362], ["O", 0.2115, 0.0275, 0.4995], ["Ti", 0.9782, 0.6052, 0.8074], ["O", 0.445, 0.082, 0.6939], ["O", 0.4422, 0.556, 0.2359], ["Ti", 0.9197, 0.5479, 0.5504], ["O", 0.4124, 0.1751, 0.592], ["O", 0.5649, 0.5914, 0.459], ["O", 0.305, 0.6218, 0.6094], ["O", 0.0588, 0.5908, 0.7495], ["O", 0.6697, 0.3086, 0.3911], ["O", 0.4127, 0.8804, 0.6453], ["O", 0.0736, 0.1018, 0.6637], ["Ti", 0.1695, 0.5657, 0.4805], ["O", 0.4547, 0.4902, 0.5804], ["O", 0.8511, 0.8798, 0.7304], ["Ti", 0.4736, 0.4294, 0.7168], ["O", 0.4404, 0.0488, 0.4399], ["Y", 0.0369, 0.8946, 0.6892], ["O", 0.7674, 0.6397, 0.3578], ["Y", 0.5758, 0.4333, 0.5171], ["O", 0.286, 0.7308, 0.5079], ["Ti", 0.7867, 0.6947, 0.7682], ["O", 0.5757, 0.8342, 0.5434], ["Ti", 0.4252, 0.7152, 0.6624], ["Ti", 0.3948, 0.105, 0.502], ["O", 0.7598, 0.0195, 0.6599], ["O", 0.9695, 0.0605, 0.4934], ["O", 0.6294, 0.9227, 0.762], ["Ti", 0.5871, 0.8581, 0.3704], ["Ti", 0.7522, 0.208, 0.5197], ["Ti", 0.8303, 0.4329, 0.4227], ["O", 0.5572, 0.983, 0.8565], ["O", 0.1234, 0.3561, 0.6435], ["O", 0.5196, 0.8202, 0.2998], ["Ti", 0.4121, 0.6407, 0.2923], ["O", 0.9648, 0.4405, 0.8395], ["Ti", 0.3192, 0.8983, 0.7151], ["Ti", 0.1375, 0.2555, 0.7009], ["O", 0.9027, 0.6217, 0.2575], ["Y", 0.2228, 0.7799, 0.5877], ["O", 0.8183, 0.2675, 0.4503], ["Ti", 0.6469, 0.1647, 0.8482], ["O", 0.8819, 0.6684, 0.6786], ["O", 0.1065, 0.7373, 0.8517], ["O", 0.6362, 0.6158, 0.7277], ["O", 0.4785, 0.7906, 0.4301], ["O", 0.1625, 0.1812, 0.7674], ["O", 0.0577, 0.8255, 0.3423], ["O", 0.236, 0.5656, 0.4175], ["O", 0.9884, 0.5232, 0.4804], ["Ti", 0.9646, 0.3012, 0.7911], ["O", 0.0335, 0.7307, 0.5421], ["O", 0.2348, 0.586, 0.2973], ["Ti", 0.9235, 0.6594, 0.329], ["O", 0.3946, 0.6783, 0.8274], ["Ti", 0.2508, 0.1581, 0.6176], ["O", 0.1597, 0.7789, 0.6764], ["O", 0.5077, 0.3245, 0.7646], ["Ti", 0.6211, 0.1409, 0.4182], ["O", 0.9873, 0.2006, 0.8401], ["O", 0.7378, 0.8518, 0.3943], ["Ti", 0.9837, 0.5835, 0.6809], ["Ti", 0.7353, 0.6723, 0.4257], ["Ti", 0.4885, 0.0744, 0.6211], ["O", 0.424, 0.9749, 0.5494], ["O", 0.3873, 0.5487, 0.6995], ["O", 0.7619, 0.5409, 0.5701], ["O", 0.595, 0.764, 0.6421], ["O", 0.6403, 0.0362, 0.3683], ["O", 0.8897, 0.8113, 0.4582], ["O", 0.5727, 0.4967, 0.8774], ["Y", 0.6905, 0.6292, 0.6354], ["Ti", 0.7177, 0.917, 0.5933], ["O", 0.7406, 0.7437, 0.8325], ["O", 0.8728, 0.3549, 0.56], ["Y", 0.891, 0.2527, 0.6333], ["O", 0.5885, 0.4171, 0.6692], ["O", 0.9887, 0.7805, 0.7769], ["H", 0.529, 0.5647, 0.2291], ["H", 0.9691, 0.6565, 0.2291], ["H", 0.0802, 0.9117, 0.3584], ["H", 0.1885, 0.5789, 0.3308], ["H", 0.8141, 0.8036, 0.8557], ["H", 0.9043, 0.3897, 0.8696], ["H", 0.8431, 0.1942, 0.8987], ["H", 0.6275, 0.5901, 0.8648]]}, "structure_after_r2scan": {"lattice_angstrom": [[11.424, 0.0, 0.0], [-5.712, 9.894, 0.0], [0.0, 0.0, 24.817]], "sites_fractional": [["W", 0.2229, 0.7325, 0.0661], ["Se", 0.8912, 0.4021, 0.9998], ["Se", 0.8897, 0.3999, 0.1338], ["W", 0.3896, 0.066, 0.0657], ["Se", 0.056, 0.7327, 0.9989], ["Se", 0.0567, 0.7337, 0.1336], ["W", 0.2233, 0.233, 0.0656], ["Se", 0.8896, 0.8994, 0.9985], ["Se", 0.889, 0.8989, 0.1334], ["W", 0.3894, 0.5658, 0.0656], ["Se", 0.0561, 0.2332, 0.9986], ["Se", 0.057, 0.2328, 0.1333], ["W", 0.5552, 0.8984, 0.0657], ["Se", 0.2225, 0.5661, 0.9985], ["Se", 0.2239, 0.5665, 0.1335], ["W", 0.555, 0.3988, 0.0656], ["Se", 0.2229, 0.0659, 0.9983], ["Se", 0.2233, 0.0666, 0.133], ["W", 0.7222, 0.7331, 0.0658], ["Se", 0.3891, 0.3992, 0.998], ["Se", 0.3891, 0.3992, 0.1331], ["W", 0.8902, 0.0659, 0.0662], ["Se", 0.5558, 0.7323, 0.9981], ["Se", 0.5554, 0.7328, 0.1331], ["W", 0.7232, 0.2335, 0.0662], ["Se", 0.3887, 0.8986, 0.9984], ["Se", 0.3898, 0.8996, 0.1332], ["W", 0.8894, 0.5671, 0.0666], ["Se", 0.5566, 0.2326, 0.9985], ["Se", 0.5558, 0.2328, 0.1331], ["W", 0.0562, 0.8998, 0.066], ["Se", 0.723, 0.5663, 0.9987], ["Se", 0.7206, 0.5656, 0.1328], ["W", 0.057, 0.4002, 0.0665], ["Se", 0.7233, 0.0655, 0.9996], ["Se", 0.7225, 0.0656, 0.1331], ["O", 0.9194, 0.1787, 0.7263], ["O", 0.3083, 0.3812, 0.4187], ["O", 0.2799, 0.2598, 0.8659], ["Ti", 0.4712, 0.8733, 0.4931], ["O", 0.8554, 0.3938, 0.6857], ["O", 0.7789, 0.0849, 0.5644], ["O", 0.8097, 0.8335, 0.5882], ["O", 0.0989, 0.9839, 0.852], ["Y", 0.1864, 0.2021, 0.4687], ["Ti", 0.3085, 0.5426, 0.7696], ["O", 0.2029, 0.9621, 0.7429], ["O", 0.6486, 0.18, 0.6347], ["Y", 0.6417, 0.2833, 0.7146], ["O", 0.1475, 0.9589, 0.6105], ["Y", 0.9984, 0.8981, 0.5386], ["O", 0.7444, 0.5215, 0.459], ["O", 0.4827, 0.6162, 0.3573], ["Ti", 0.4502, 0.3348, 0.8356], ["O", 0.3871, 0.4462, 0.7879], ["O", 0.7612, 0.2464, 0.8974], ["Ti", 0.7766, 0.9862, 0.7265], ["O", 0.3967, 0.2523, 0.482], ["Ti", 0.1468, 0.8803, 0.8133], ["O", 0.3012, 0.2828, 0.6765], ["O", 0.7874, 0.5298, 0.7846], ["O", 0.1965, 0.4443, 0.5197], ["Ti", 0.9054, 0.9693, 0.4314], ["O", 0.0226, 0.5643, 0.6096], ["Ti", 0.4617, 0.8396, 0.8049], ["O", 0.7364, 0.2149, 0.7847], ["O", 0.6384, 0.0279, 0.4761], ["O", 0.332, 0.8931, 0.7943], ["O", 0.0586, 0.0583, 0.3988], ["O", 0.9101, 0.5125, 0.3633], ["O", 0.2009, 0.2334, 0.566], ["O", 0.6035, 0.2302, 0.5133], ["Ti", 0.391, 0.5534, 0.4205], ["O", 0.5062, 0.2073, 0.8507], ["Ti", 0.2636, 0.4381, 0.5865], ["O", 0.3566, 0.7387, 0.7318], ["O", 0.1282, 0.3957, 0.7648], ["Ti", 0.1188, 0.1498, 0.8361], ["O", 0.2004, 0.0168, 0.4999], ["Ti", 0.9682, 0.5943, 0.8054], ["O", 0.4339, 0.0739, 0.6942], ["O", 0.5843, 0.5717, 0.2499], ["Ti", 0.9064, 0.5389, 0.5492], ["O", 0.4023, 0.1681, 0.5906], ["O", 0.5545, 0.5876, 0.4626], ["O", 0.2911, 0.6146, 0.6096], ["O", 0.0505, 0.5809, 0.7481], ["O", 0.6467, 0.2956, 0.3938], ["O", 0.4029, 0.8726, 0.6456], ["O", 0.0612, 0.0926, 0.6624], ["Ti", 0.155, 0.5591, 0.4792], ["O", 0.4382, 0.4802, 0.5794], ["O", 0.8391, 0.8689, 0.7291], ["Ti", 0.4638, 0.4241, 0.7155], ["O", 0.4277, 0.0219, 0.4453], ["Y", 0.03, 0.8887, 0.6907], ["O", 0.7496, 0.6374, 0.36], ["Y", 0.5593, 0.4229, 0.5185], ["O", 0.2722, 0.7242, 0.5067], ["Ti", 0.7771, 0.684, 0.7673], ["O", 0.5581, 0.8284, 0.5422], ["Ti", 0.4131, 0.7068, 0.6624], ["Ti", 0.3821, 0.0924, 0.5043], ["O", 0.7475, 0.0086, 0.6581], ["O", 0.9636, 0.0564, 0.4942], ["O", 0.6164, 0.9115, 0.7597], ["Ti", 0.5828, 0.8501, 0.3689], ["Ti", 0.7449, 0.1992, 0.5176], ["Ti", 0.8121, 0.4208, 0.4212], ["O", 0.5534, 0.9728, 0.8561], ["O", 0.1112, 0.3465, 0.6428], ["O", 0.5682, 0.817, 0.295], ["Ti", 0.4901, 0.6374, 0.2837], ["O", 0.9516, 0.4294, 0.8377], ["Ti", 0.3102, 0.889, 0.716], ["Ti", 0.1249, 0.2452, 0.7012], ["O", 0.8585, 0.628, 0.2565], ["Y", 0.212, 0.7723, 0.5877], ["O", 0.8078, 0.2589, 0.4468], ["Ti", 0.6283, 0.1533, 0.847], ["O", 0.8734, 0.6636, 0.6776], ["O", 0.0975, 0.7243, 0.8501], ["O", 0.6253, 0.6071, 0.7264], ["O", 0.4669, 0.78, 0.4292], ["O", 0.1425, 0.1631, 0.7665], ["O", 0.039, 0.81, 0.3432], ["O", 0.2246, 0.5577, 0.4172], ["O", 0.9729, 0.5155, 0.4785], ["Ti", 0.9472, 0.2874, 0.7907], ["O", 0.0201, 0.7225, 0.5428], ["O", 0.3157, 0.5595, 0.2617], ["Ti", 0.8968, 0.649, 0.3285], ["O", 0.3823, 0.6663, 0.8263], ["Ti", 0.2403, 0.1514, 0.6173], ["O", 0.1503, 0.7704, 0.6768], ["O", 0.4972, 0.3188, 0.7625], ["Ti", 0.607, 0.1277, 0.4187], ["O", 0.9681, 0.1846, 0.8381], ["O", 0.7321, 0.8552, 0.3974], ["Ti", 0.9736, 0.5762, 0.6795], ["Ti", 0.7236, 0.6632, 0.43], ["Ti", 0.4776, 0.0667, 0.622], ["O", 0.4125, 0.9661, 0.5511], ["O", 0.3737, 0.5392, 0.6987], ["O", 0.7481, 0.5299, 0.5698], ["O", 0.5824, 0.7543, 0.6415], ["O", 0.6156, 0.0235, 0.3661], ["O", 0.8806, 0.8039, 0.4603], ["O", 0.5634, 0.4761, 0.8747], ["Y", 0.6828, 0.6238, 0.6351], ["Ti", 0.6999, 0.9059, 0.5914], ["O", 0.7294, 0.727, 0.8324], ["O", 0.862, 0.3466, 0.559], ["Y", 0.8776, 0.2416, 0.6329], ["O", 0.5759, 0.4094, 0.667], ["O", 0.9778, 0.7711, 0.7771], ["H", 0.6786, 0.5951, 0.2498], ["H", 0.924, 0.6671, 0.2277], ["H", 0.0664, 0.8986, 0.3581], ["H", 0.2443, 0.5667, 0.2795], ["H", 0.7965, 0.7882, 0.8577], ["H", 0.8897, 0.38, 0.8682], ["H", 0.7939, 0.1967, 0.9182], ["H", 0.6189, 0.5716, 0.8644]]}, "definitions": "The barrier for holes is the channel's valence edge less the insulator's, and that for electrons is the insulator's conduction edge less the channel's. By our own rule, the glass's valence edge passes over one filled level for every 20 anions, which in oxides usually puts it 0.2 to 0.7 eV under the highest, and with nitrogen can put it further. Its conduction edge passes over up to as many empty levels that are spread over fewer than ten atoms.", "run_times": ["r²SCAN and HSE06 on the channel in our DFT code, 2 runs (3 to 12 atoms): 24 to 45 s each on 16 vCPUs (AMD EPYC, Intel Xeon).", "melt, quench and vibrations of the glass with PET-MAD, 6 runs (116 atoms): 1,840 to 1,941 s each on 4 vCPUs (AMD EPYC).", "r²SCAN relaxation of the glass in our DFT code, 6 runs (116 atoms): 172 to 366 s each on 16 vCPUs (AMD EPYC).", "levels of the glass in our DFT code, once with HSE06 and twice with dielectric-dependent PBE0, 6 runs (116 atoms): 298 to 775 s each on 16 vCPUs (AMD EPYC, Intel Xeon).", "melt and quench of the film with PET-MAD, 16 runs (128 atoms): 1,199 to 2,497 s each on 4 vCPUs (AMD EPYC, Intel Xeon).", "relaxation of the sheet on the film with PET-MAD and D3, 16 runs (164 atoms): 363 to 885 s each on 4 vCPUs (AMD EPYC, Intel Xeon).", "r²SCAN+rVV10 relaxation of the stack in our DFT code, 16 runs (164 atoms): 93 to 292 s each on 16 vCPUs (AMD EPYC, Intel Xeon)."]}